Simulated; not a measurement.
{"formula": "Ca2Au3GaGe4", "space_group": "P-4m2", "property": "orbital make-up of the electronic states", "method": {"name": "r²SCAN, with Löwdin's projections of the states", "program": "our DFT code", "known_error": "In our tests on 61 crystals, our DFT code and VASP agreed within 0.05 eV on a centre and 1 point on a share nine times in ten, but another choice of orbitals often changes a share by 10 to 60% of itself, and typically moves a centre by 0.1 eV, or by 0.3 for an early metal's d and 0.7 for a metal's p."}, "notes": ["Our DFT code projects the states on free atoms' orbitals, made orthogonal by Löwdin's method, and our own script averages over energy, so counts and shares are approximate.", "A shell's centre is the mean energy of the middle 80% of its filled states, over all its element's atoms, and its marks are the means around their 10% and 90% points. Its count includes its share of the bonds, so a formally empty shell has one too.", "Energies are from the Fermi level, and states are counted down to −12 eV, or −17 for Ga 4s, Ga 4p, Ge 4s and Ge 4p. A shell may have gaps between its marks, so its centre is a mean and needn't be a level. Weight in a distant band can pull a mark far out, and the centre too.", "Densities of states are of both spins, and are converged to about 5%, except beside narrow peaks and in dips. Those at the Fermi level are averaged over about 0.1 eV, so beside a steep edge they take in its tail.", "The rest of the states lies in shells that aren't named, such as most elements' outer s, or in no orbital, as between the atoms. Most metals' empty p shells aren't projected on, so their neighbours' counts and shares take in part of that weight.", "The empty d shell of Ca is projected on for the shares, and not for the counts.", "The d shell of Ca is wide enough to take in part of the neighbours' states, so its weight at the Fermi level can be too high.", "These states are calculated without spin–orbit coupling, which would split Au 5d."], "structure": {"cell": {"a": 4.244, "c": 11.27}, "sites": [["Ca", "2g", 0, 0.5, 0.2471], ["Au", "1a", 0, 0, 0], ["Au", "2g", 0, 0.5, 0.6428], ["Ga", "1b", 0.5, 0.5, 0], ["Ge", "1c", 0.5, 0.5, 0.5], ["Ge", "1d", 0, 0, 0.5], ["Ge", "2g", 0, 0.5, 0.8626]], "relaxed_in": "r²SCAN", "starting_structure": "a calculated one from the Alexandria database"}, "values": {"filled_shells": {"Au 5d": {"electrons_per_atom": 9.6, "centre_eV": -5.41, "lower_mark_eV": -6.6, "upper_mark_eV": -3.6}, "Ga 4s": {"electrons_per_atom": 1.2, "centre_eV": -6.92, "lower_mark_eV": -11.2, "upper_mark_eV": -2.0}, "Ga 4p": {"electrons_per_atom": 2.2, "centre_eV": -4.71, "lower_mark_eV": -10.2, "upper_mark_eV": -1.3}, "Ge 4s": {"electrons_per_atom": 1.6, "centre_eV": -8.71, "lower_mark_eV": -11.3, "upper_mark_eV": -2.6}, "Ge 4p": {"electrons_per_atom": 3.2, "centre_eV": -3.57, "lower_mark_eV": -7.4, "upper_mark_eV": -0.7}}, "states_at_the_fermi_level_per_eV_per_atom": 0.22, "mean_states_per_eV_per_atom_in_ranges_from_the_fermi_level": {"−1.5 to 0 eV": 0.36, "−0.3 to 0 eV": 0.26, "0 to 0.3 eV": 0.25, "0 to 1.5 eV": 0.25}, "shares_at_the_fermi_level_percent": {"Ge 4p": 50, "Ca 3d": 13, "Au 5d": 11, "Ge 4s": 9, "Ga 4p": 3, "Ga 4s": 3, "the rest": 11}, "states_at_the_fermi_level_per_eV_per_atom_of_its_element": {"Ca 3d": 0.14, "Au 5d": 0.085, "Ga 4s": 0.063, "Ga 4p": 0.071, "Ge 4s": 0.049, "Ge 4p": 0.28}}, "ground_state": {"method": "r²SCAN", "program": "our DFT code", "energy_above_hull_meV_per_atom": 76, "magnetic_order": "none"}, "notes_on_the_results": {"notes": ["Within 1.5 eV of the Fermi level the density of states, per eV and atom and averaged over about 0.1 eV, is highest (0.50) at the upper end of that range. Within 1.5 eV of the Fermi level it is lowest (0.18) at +0.75 eV."]}, "run_times": {"this_property": ["Our DFT code, r²SCAN single point with density of states, 2 runs (10 atoms, 324 k-points, 1,536-point k-mesh for the density of states): 44 to 52 s each on 16 vCPUs (Intel Xeon).", "Of these, the runs added for the analysis of the shells (methods run: r²SCAN) used 14 vCPU-minutes.", "Of these, the runs added for the analysis of the Fermi level (methods run: r²SCAN) used 12 vCPU-minutes.", "A calculation may also rest on runs that weren't added for it."]}}